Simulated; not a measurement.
{"formula": "BaOsF6", "space_group": "R-3", "property": "band gap", "method": {"name": "HSE06, without phonons or spin–orbit coupling", "program": "dft", "known_error": "In our one test on a magnet of a 4d or 5d metal HSE06's gap was about 2 eV wider than the measured one, and in 44 magnetic insulators of 3d metals it missed by 0.7 eV on average."}, "notes": ["The least direct gap is taken within one spin.", "HSE06's band edges were sought on its k-mesh, at points where the ground state's bands lie at or near their edges, and where its own levels pointed to a narrower gap. So a place that symmetry doesn't fix is usually taken from those bands, and is only rough.", "Spin–orbit coupling, which is left out, may change this gap.", "Coordinates of k are in the reciprocal axes of the conventional cell.", "The remaining notes are on the crystal's structure and ground state.", "The magnetic orders were compared without spin–orbit coupling, which is strong on Os, and can change which is lowest.", "r²SCAN can choose the wrong magnetic order, or give one to a crystal that really has none."], "caution": "The crystal's structure or ground state is in some doubt; see the notes after the results.", "structure": {"cell": {"a": 7.445, "c": 7.173}, "sites": [["Ba", "3a", 0, 0, 0], ["Os", "3b", 0, 0, 0.5], ["F", "18f", 0.0706, 0.2363, 0.6621]], "relaxed_in": "r²SCAN", "starting_structure": "a calculated one from the Open Quantum Materials Database"}, "values": {"band_gap_eV": 2.22, "gap_type": "indirect", "valence_top_at": "zone-boundary point k = (0.5, 0, 0.5)", "conduction_bottom_at": "zone-boundary point k = (0.5, 0.5, 0)", "least_direct_gap_eV": 2.3, "least_direct_gap_at": "near k = (0.17, −0.17, 0.04)", "band_gap_with_spin_orbit_eV": null}, "ground_state": {"method": "r²SCAN", "program": "dft", "energy_above_hull_meV_per_atom": 0, "band_gap_eV": 0.65, "band_gap_with_spin_orbit_eV": 0.39, "magnetic_order": "ferromagnetic", "kind_of_order_is_decided_in_this_method": false}, "notes_on_the_results": {"notes": ["Both edges belong to the minority spin.", "HSE06 with spin–orbit coupling isn't set up here for magnets. The change that the coupling makes in r²SCAN would leave a gap of 1.96 eV, but what it does to this partly filled shell there needn't hold in HSE06.", "The remaining notes are on the crystal's structure and ground state.", "The magnetic order is undecided, since the lowest states are too close to rank with confidence.", "By the formula's charges, its Os has four 5d electrons, and in an octahedron spin–orbit coupling usually leaves such an ion with no moment (J = 0). So the real crystal may well have no moments on Os, and no order of them. In our tests K₂OsBr₆ and Ba₂YIrO₆ kept their moments even with the coupling, though both are really non-magnetic (Warzanowski et al., doi:10.1103/PhysRevB.108.125120, 2023; and Hammerath et al., arXiv:1707.06027, 2017)."]}, "run_times": {"this_property": ["HSE06 single point with band energies (8 atoms, 81 k-points, bands at 6 k-points, spin-polarised): 16 s on 16 vCPUs (AMD EPYC)."]}}